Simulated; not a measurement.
{"property": "formation energy and charge levels of a defect in a 2D semiconductor or insulator", "host": "monolayer MoTe₂ (2H)", "formula": "MoTe2", "defect": "P on a site of Te beside a vacancy on a site of Te across the layer", "symbol": "P_Te–v_Te(across)", "series": ["Atoms on a site of Te, beside a vacancy on a site of Te across the layer, in monolayer MoTe₂, with what is put in changing", "Monolayers with P on the site of an anion beside a vacancy on the site of an anion across the layer, with the host changing"], "method": "Plane-wave PAW DFT in our DFT code, on a free-standing monolayer that repeats only in its plane, with no symmetry and no vibrations. r²SCAN+rVV10 made 104 rough relaxations in a cell of 36 sites at one k-point, from different sites, remade bonds, random moves and net spins, and from the lowest neutral shapes among 120 relaxations in a learned potential. The search had no starts from the learned potential PET-MAD. In 3,051 other cases its starts gave a neutral form over 0.1 eV (4% of a typical gap) below the other first starts' in 1.0%, and such a form of another defect in 2.4%. That test covered only neutral states. r²SCAN+rVV10 relaxed the lowest few at each charge in the main cell of 108 sites at Γ, and HSE06, which has no dispersion here, relaxed the lowest few of those, and each charge's shape at the next. r²SCAN+rVV10 also tried HSE06's lowest. rev-vdW-DF2 relaxed only r²SCAN+rVV10's lowest, or failing that HSE06's. Each of these three functionals has its own lattice, which is held. Forces were brought under 0.025 eV/Å. The charges from −2 to +2 were tried. The screened hybrid is a single point on HSE06's structure. It is r²SCAN with a share of exact exchange that follows the sheet's calculated screening, from 5% at short range to 100% at long range. Spin–orbit coupling is only in the values that name it, which are single points with any moment along the normal. Each listed charge's lowest state in the main cell was tested by our DFT code's search for lower electronic states. A charged cell is corrected to a lone defect by our own form of the dielectric-slab correction (after Komsa and others, Phys. Rev. X 4, 031044), with r²SCAN+rVV10's static polarisabilities and the far atoms' potentials.", "lab_check_and_known_error": "This kind missed its lab check for levels, sites and ionisation energies, and passed it for the type of doping. The levels were measured by tunnelling in Mo and W dichalcogenides on substrates, while these sheets are free, and are themselves uncertain by 0.1 to 0.35 eV. With spin–orbit shifts added, HSE06's one-electron levels missed 21 measured depths by 0.30 eV on average (14% of the gap, against a mark of 10%), mostly by being shallower, and ordered 87% of clearly different pairs rightly. Its charge transition levels missed 12 by 0.29 eV (15%), the screened hybrid's by 0.27 (14%), and both ordered only 55% rightly. HSE06 had the measured type of doping in 24 of 26 cases, and the site, shape or spin in 10 of 14, some of them measured on thicker crystals, and two hosts' ionisation energies missed by 3% on average. Before doubtful measurements were set aside those were 25 of 29, 10 of 15 and, for three hosts, 6%. No formation energy was checked against a measurement. In r²SCAN+rVV10, and mostly in Mo and W dichalcogenides, a cell about twice as large moved formation energies and levels by 0.02 eV on average (under 1% of the mean energy or gap), though a shallow carrier's can move by 0.2. In that functional VASP repeated 49 formation energies to 0.02 eV on average (0.7% of their mean size), and 99 levels to under 0.01 eV (0.3% of the gap). In 59 cases from across this kind, a search with three times the starts found an HSE06 state that was over 0.1 eV lower (4% of a typical gap) at 10 of 195 charges, by up to 0.85 eV, though at none in a Mo or W dichalcogenide.", "definitions": "A defect counts as named while its guests stay near their sites and no other atom leaves its own by most of a bond. Other defects of the same atoms, such as swaps, weren't searched in full. Charge transition levels are thermodynamic, between the lowest shapes and spins found at each charge, and include the weakly screened energy of charging a sheet in vacuum. Of the band gaps, only the screened hybrid's and G₀W₀'s have that energy too, so a level just beyond another method's edge (a negative depth) can be inside a free sheet's gap. The screened hybrid's depths can be a few tenths of an eV too large, as its gap is mostly wider than G₀W₀'s and lacks spin–orbit coupling. A substrate or a dielectric would narrow the gap, and make donors and acceptors shallower. A carrier spreads over the cell if its mean weight on the outer half of the atoms is over 60% of that on all. A charge that is only such a carrier isn't counted, and a method that doesn't hold a charge has no value for its levels. A defect that is positive at mid-gap acts as a donor, and one that is negative as an acceptor, while a neutral one may still be a deep trap. There two charges are given where a level lies within 0.1 eV, and a neutral defect's spread carrier counts as given up. The screening length is 2π times the in-plane polarisability. One-electron levels are Kohn–Sham eigenvalues above that method's valence band, aligned by the far atoms with no charge correction. They're among the ten bands on either side of the last filled one, less those that spread over the cell. Without spin or spin–orbit coupling each holds two electrons. HSE06's solid reservoirs have r²SCAN+rVV10's cells, which are scaled to its own minimum unless they hold layers, chains or molecules. In a limit that is rich in one of the host's elements, the monolayer sets the other's, and no further compound is considered. A method in which the monolayer is unstable against its elements has no such limits. Heights count from the bent sheet, and nearest atoms are in Å from the defect's middle, with z along the normal. Moments are Hirshfeld's. A small v is a vacancy.", "notes": ["P_Te–v_Te(across)(0) has opposed moments in HSE06, which favours them, so it may be a broken-symmetry stand-in for the true spin state. Its largest moment is 0.8 μB there, and 0.7 in r²SCAN+rVV10.", "P_Te–v_Te(across)(-2) has opposed moments in HSE06, which favours them, so it may be a broken-symmetry stand-in for the true spin state. Its largest moment is 1.4 μB there, and 1.2 in r²SCAN+rVV10.", "At the charge +2, r²SCAN+rVV10 didn't hold a further hole at the defect."], "host_values": {"lattice_constants_Å": {"HSE06": [3.512], "r²SCAN+rVV10": [3.54], "rev-vdW-DF2": [3.538]}, "bonds_in_HSE06_Å": {"Mo–Te": [2.7]}, "band_gap_eV": {"HSE06": 1.57, "screened hybrid": 1.9, "r²SCAN+rVV10": 1.17, "rev-vdW-DF2": 1.11, "r²SCAN+rVV10 with spin–orbit coupling": 1.04, "G₀W₀ from r²SCAN, on HSE06's structure": 1.67}, "valence_band_from_the_vacuum_eV": {"HSE06": -5.22, "screened hybrid": -5.4, "r²SCAN+rVV10": -5.08, "rev-vdW-DF2": -5.08, "r²SCAN+rVV10 with spin–orbit coupling": -4.95}, "static_screening_length_in_r²SCAN+rVV10_Å": 67.6, "carriers_trapped_by_the_perfect_sheet": {"about": "In the same cells and methods, the sheet with no defect was searched for a pair of holes or of electrons that traps itself, from joined atoms and broken bonds, and in HSE06 for a single carrier, from a few distortions. A positive depth means that they are lower trapped than in the band, and a negative one that the state is metastable. No barrier to trapping was calculated, and none of this was checked against a measurement.", "states": [{"carriers": "an electron", "structure_in_HSE06": "No bond is made or broken. The largest moment is 0.78 μB, on Mo.", "transition": "(0/-1)", "below_the_conduction_band_eV": {"HSE06": -0.06, "screened hybrid": 0.02}}, {"carriers": "two electrons", "structure_in_HSE06": "No bond is made or broken. The largest moment is 0.80 μB, on Mo.", "transition": "(0/-2)", "below_the_conduction_band_eV": {"HSE06": -0.33, "screened hybrid": -0.24}}]}, "formation_energy_eV_per_formula_unit": {"HSE06": -1.0, "r²SCAN+rVV10": -0.66, "rev-vdW-DF2": -0.53}}, "formation_energy_when_neutral_eV": {"from black P and solid Te (P3_121)": {"HSE06": 2.69, "r²SCAN+rVV10": 2.58, "rev-vdW-DF2": 2.55}, "on the two limits": "They are lower bounds, since a guest's own compounds with the host's elements may form first, which can raise them by several eV.", "Mo-rich, with P from black P": {"HSE06": 1.69, "r²SCAN+rVV10": 1.92, "rev-vdW-DF2": 2.01}, "Te-rich, with P from black P": {"HSE06": 2.69, "r²SCAN+rVV10": 2.58, "rev-vdW-DF2": 2.55}}, "energy_to_part_it_into_its_two_neutral_defects_eV": {"HSE06": 0.62, "r²SCAN+rVV10": 0.62, "rev-vdW-DF2": 0.42}, "charge_with_the_Fermi_level_at_mid_gap": {"HSE06": "0 or -1", "screened hybrid": "0", "r²SCAN+rVV10": "0", "rev-vdW-DF2": "0"}, "charges_stable_within_the_gap": {"HSE06": [1, 0, -1], "screened hybrid": [1, 0, -1]}, "charge_transition_levels": [{"transition": "(+1/0)", "from_the_vacuum_eV": {"HSE06": -4.93, "screened hybrid": -4.87, "r²SCAN+rVV10": -4.9, "rev-vdW-DF2": -4.83, "r²SCAN+rVV10 with spin–orbit coupling": -4.88}, "above_the_valence_band_eV": {"HSE06": 0.29, "screened hybrid": 0.53, "r²SCAN+rVV10": 0.17, "rev-vdW-DF2": 0.25, "r²SCAN+rVV10 with spin–orbit coupling": 0.07}, "below_the_conduction_band_eV": {"HSE06": 1.28, "screened hybrid": 1.37, "r²SCAN+rVV10": 1.0, "rev-vdW-DF2": 0.86, "r²SCAN+rVV10 with spin–orbit coupling": 0.97}}, {"transition": "(0/-1)", "from_the_vacuum_eV": {"HSE06": -4.36, "screened hybrid": -4.3, "r²SCAN+rVV10": -4.32, "rev-vdW-DF2": -4.22, "r²SCAN+rVV10 with spin–orbit coupling": -4.31}, "above_the_valence_band_eV": {"HSE06": 0.86, "screened hybrid": 1.1, "r²SCAN+rVV10": 0.76, "rev-vdW-DF2": 0.86, "r²SCAN+rVV10 with spin–orbit coupling": 0.64}, "below_the_conduction_band_eV": {"HSE06": 0.71, "screened hybrid": 0.8, "r²SCAN+rVV10": 0.42, "rev-vdW-DF2": 0.25, "r²SCAN+rVV10 with spin–orbit coupling": 0.4}}, {"transition": "(-1/-2)", "from_the_vacuum_eV": {"HSE06": -3.37, "screened hybrid": -3.29, "r²SCAN+rVV10": -3.34, "rev-vdW-DF2": -3.23, "r²SCAN+rVV10 with spin–orbit coupling": -3.33}, "above_the_valence_band_eV": {"HSE06": 1.84, "screened hybrid": 2.11, "r²SCAN+rVV10": 1.74, "rev-vdW-DF2": 1.85, "r²SCAN+rVV10 with spin–orbit coupling": 1.62}, "below_the_conduction_band_eV": {"HSE06": -0.27, "screened hybrid": -0.2, "r²SCAN+rVV10": -0.56, "rev-vdW-DF2": -0.75, "r²SCAN+rVV10 with spin–orbit coupling": -0.58}, "notes_on_the_results": {"caution": ["In HSE06 and the screened hybrid the perfect sheet's own level for trapped electrons is deeper than this one or within 0.2 eV of it, so in this step the defect holds them little better, if at all."]}}], "agreement_of_the_methods": "HSE06, r²SCAN+rVV10 and rev-vdW-DF2 agree on the sign of the formation energy from the elements, and span 0.14 eV, or 5% of the largest. HSE06, screened hybrid, r²SCAN+rVV10 and rev-vdW-DF2 agree on its charge at mid-gap, though a level lies close to there. From the vacuum, the 4 functionals' (+1/0) levels span 0.10 eV, or 6% of HSE06's gap. From the vacuum, the 4 functionals' (0/-1) levels span 0.14 eV, or 9% of HSE06's gap. From the vacuum, the 4 functionals' (-1/-2) levels span 0.14 eV, or 9% of HSE06's gap.", "states": [{"charge": 1, "method": "HSE06", "net_spin_μB": 0, "structure": "One P lies 0.88 Å inwards from a site of Te, with 3 Mo at 2.28 Å. A site of Te is empty, and around it Mo–Mo is 3.64 Å, against 3.51 Å in the perfect sheet. The two sites are 3.58 Å apart, one above the other.", "Bader_charges_e": ["P -0.69"], "one_electron_levels_in_the_gap_eV": {"HSE06": ["1.04 (×2): empty, 69% on Mo, 29% on Te", "1.47: empty, 55% on Mo, 25% on Te, 21% on P"], "r²SCAN+rVV10 with spin–orbit coupling": ["0.53 (×4): empty", "1.01 (×2): empty"]}, "charge_correction_eV": 0.65, "nearest_atoms": ["P 0.00 0.00 0.92", "Mo 1.82 1.05 0.03", "Mo 0.00 -2.10 0.03", "Mo -1.82 1.05 0.03", "Te 1.73 -3.01 -1.82", "Te 3.47 0.01 -1.82", "Te 1.74 3.01 -1.81", "Te -1.73 -3.01 -1.81", "Te -3.47 0.01 -1.82", "Te -1.74 3.01 -1.82", "Te 1.73 -3.03 1.84", "Te 1.76 3.01 1.84", "Te -1.73 -3.03 1.84", "Te -1.76 3.01 1.84", "Te 3.49 0.02 1.84", "Te -3.49 0.02 1.84", "Mo 3.41 -1.97 0.01", "Mo 0.00 3.93 0.02", "Mo -3.41 -1.97 0.01"], "next_states_found": [{"higher_by_eV": {"HSE06": 0.38}, "net_spin_μB": 2, "structure": "One P lies 0.92 Å inwards from a site of Te, with 3 Mo at 2.29 and 2.31 (×2) Å. A site of Te is empty, and around it Mo–Mo is 3.63 (×2) and 3.85 Å, against 3.51 Å in the perfect sheet. The two sites are 3.58 Å apart, one above the other."}]}, {"charge": 0, "method": "HSE06", "net_spin_μB": 1, "structure": "One P lies 0.94 Å inwards from a site of Te, with 3 Mo at 2.29 (×2) and 2.30 Å. A site of Te is empty, and around it Mo–Mo is 3.65 (×2) and 3.79 Å, against 3.51 Å in the perfect sheet. The two sites are 3.58 Å apart, one above the other.", "largest_moments_μB": ["Mo 0.79", "Mo 0.78", "Mo -0.42", "Mo -0.18"], "Bader_charges_e": ["P -0.70"], "one_electron_levels_in_the_gap_eV": {"HSE06": ["0.15: up, filled, 63% on Mo, 35% on Te", "1.16: up, empty, 67% on Mo, 27% on Te, 6% on P", "1.17: down, empty, 66% on Mo, 28% on Te, 5% on P"], "r²SCAN+rVV10 with spin–orbit coupling": ["0.16: filled", "0.65: empty", "0.71: empty", "1.03: empty"]}, "nearest_atoms": ["P -0.02 -0.01 0.87", "Mo 1.81 1.04 0.01", "Mo 0.06 -2.16 0.06", "Mo -1.84 1.13 0.07", "Te 1.74 3.02 -1.82", "Te 3.49 0.00 -1.82", "Te -1.71 -3.00 -1.80", "Te -3.46 0.03 -1.79", "Te 3.49 0.02 1.81", "Te 1.77 3.01 1.81", "Te 1.77 -3.01 -1.83", "Te -1.73 3.04 -1.82", "Te -1.74 -3.03 1.85", "Te -3.49 0.00 1.86", "Te 1.79 -3.04 1.87", "Te -1.74 3.07 1.88", "Mo -3.42 -1.98 0.01", "Mo 3.45 -1.98 0.01", "Mo 0.01 3.98 0.01"], "next_states_found": [{"higher_by_eV": {"HSE06": 0.24}, "net_spin_μB": 1, "structure": "One P lies 0.46 Å inwards from a site of Te, with 3 Mo at 2.33 Å. A site of Te is empty, and around it Mo–Mo is 3.35 Å, against 3.51 Å in the perfect sheet. The two sites are 3.58 Å apart, one above the other."}, {"higher_by_eV": {"HSE06": 0.34}, "net_spin_μB": 3, "structure": "One P lies 1.78 Å inwards and 0.06 Å sideways from a site of Te, with 3 Mo at 2.29, 2.31 and 2.33 Å. A site of Te is empty, and around it Mo–Mo is 3.92, 4.02 and 4.06 Å, against 3.51 Å in the perfect sheet. The two sites are 3.58 Å apart, one above the other."}]}, {"charge": -1, "method": "HSE06", "net_spin_μB": 2, "structure": "One P lies 1.20 Å inwards from a site of Te, with 3 Mo at 2.31 Å. A site of Te is empty, and around it Mo–Mo is 3.88 Å, against 3.51 Å in the perfect sheet. The two sites are 3.58 Å apart, one above the other.", "largest_moments_μB": ["Mo 0.86", "Mo 0.86", "Mo 0.86", "Mo -0.24", "Mo -0.24", "Mo -0.24", "P -0.07"], "Bader_charges_e": ["P -0.69"], "one_electron_levels_in_the_gap_eV": {"HSE06": ["0.12 (×2): up, filled, 61% on Mo, 36% on Te"], "r²SCAN+rVV10 with spin–orbit coupling": ["0.16 (×2): filled"]}, "charge_correction_eV": 0.63, "nearest_atoms": ["P 0.00 0.00 0.60", "Mo 0.00 -2.24 0.04", "Mo -1.94 1.12 0.03", "Mo 1.94 1.12 0.03", "Te 1.74 -3.02 -1.84", "Te -1.74 -3.02 -1.84", "Te -3.49 0.00 -1.84", "Te 3.49 0.00 -1.84", "Te -1.74 3.02 -1.84", "Te 1.74 3.02 -1.84", "Te 1.77 -3.03 1.87", "Te -1.77 -3.03 1.86", "Te -3.51 -0.01 1.86", "Te 3.51 -0.01 1.86", "Te -1.75 3.05 1.86", "Te 1.75 3.05 1.86", "Mo 3.42 -1.97 0.00", "Mo -3.42 -1.97 0.00", "Mo 0.00 3.95 0.00"], "next_states_found": [{"higher_by_eV": {"HSE06": 0.22}, "net_spin_μB": 0, "structure": "One P lies 1.08 Å inwards from a site of Te, with 3 Mo at 2.29 (×2) and 2.35 Å. A site of Te is empty, and around it Mo–Mo is 3.78 and 3.84 (×2) Å, against 3.51 Å in the perfect sheet. The two sites are 3.58 Å apart, one above the other. Its moments are opposed (a broken-symmetry state), so this isn't a true gap between multiplets."}]}, {"charge": -2, "method": "HSE06", "net_spin_μB": 3, "structure": "One P lies 1.78 Å inwards and 0.13 Å sideways from a site of Te, with 3 Mo at 2.32 Å. A site of Te is empty, and around it Mo–Mo is 3.91 (×2) and 4.23 Å, against 3.51 Å in the perfect sheet. The two sites are 3.58 Å apart, one above the other.", "largest_moments_μB": ["Mo 1.38", "Mo 1.38", "Mo 1.04", "Mo -0.53", "Mo -0.32", "Mo -0.32", "Mo -0.08"], "Bader_charges_e": ["P -0.68"], "one_electron_levels_in_the_gap_eV": {"HSE06": ["0.52: up, filled, 69% on Mo, 27% on Te", "0.16: down, filled, 71% on Mo, 25% on Te", "0.37: down, filled, 69% on Mo, 28% on Te"], "r²SCAN+rVV10 with spin–orbit coupling": ["0.08 (×2): filled", "0.31: filled", "0.53: filled"]}, "charge_correction_eV": 2.57, "nearest_atoms": ["P -0.08 -0.04 0.01", "Mo 0.15 -2.35 0.00", "Mo -1.96 1.31 0.00", "Mo 1.94 1.12 0.00", "Te 3.51 -0.01 1.85", "Te 1.75 3.04 1.85", "Te 3.51 -0.01 -1.85", "Te 1.75 3.04 -1.85", "Te -1.73 -2.99 1.82", "Te -3.46 0.00 1.82", "Te -3.46 0.00 -1.82", "Te -1.73 -3.00 -1.82", "Te -1.74 3.14 1.89", "Te 1.85 -3.07 1.89", "Te -1.74 3.14 -1.90", "Te 1.85 -3.08 -1.89", "Mo -3.51 -2.03 0.00", "Mo 0.01 3.99 0.00", "Mo 3.46 -1.99 0.00"], "next_states_found": [{"higher_by_eV": {"HSE06": 0.16}, "net_spin_μB": 3, "structure": "One P lies 0.50 Å inwards from a site of Te, with 3 Mo at 2.37 Å. A site of Te is empty, and around it Mo–Mo is 3.49 Å, against 3.51 Å in the perfect sheet. The two sites are 3.58 Å apart, one above the other. Its moments are opposed (a broken-symmetry state), so this isn't a true gap between multiplets."}, {"higher_by_eV": {"HSE06": 0.17}, "net_spin_μB": 5, "structure": "One P lies 1.78 Å inwards and 0.20 Å sideways from a site of Te, with 3 Mo at 2.31 (×2) and 2.34 Å. A site of Te is empty, and around it Mo–Mo is 3.80 (×2) and 4.34 Å, against 3.51 Å in the perfect sheet. The two sites are 3.58 Å apart, one above the other. Its moments are opposed (a broken-symmetry state), so this isn't a true gap between multiplets."}]}], "lowest_neutral_shapes_of_the_search": [{"method": "r²SCAN+rVV10, roughly, in the small cell", "above_the_lowest_eV": 0.0, "net_spin_μB": 1, "structure": "One P lies 1.06 Å inwards and 0.05 Å sideways from a site of Te, with 3 Mo at 2.30 (×2) and 2.32 Å. A site of Te is empty, and around it Mo–Mo is 3.75 (×2) and 3.90 Å, against 3.54 Å in the perfect sheet. The two sites are 3.58 Å apart, one above the other."}, {"method": "r²SCAN+rVV10, roughly, in the small cell", "above_the_lowest_eV": 0.21, "net_spin_μB": 3, "structure": "One P lies 1.79 Å inwards and 0.09 Å sideways from a site of Te, with 3 Mo at 2.32 (×2) and 2.34 Å. A site of Te is empty, and around it Mo–Mo is 3.97 (×2) and 4.13 Å, against 3.54 Å in the perfect sheet. The two sites are 3.58 Å apart, one above the other."}, {"method": "r²SCAN+rVV10, roughly, in the small cell", "above_the_lowest_eV": 0.34, "net_spin_μB": 1, "structure": "One P lies 0.49 Å inwards from a site of Te, with 3 Mo at 2.34 Å. A site of Te is empty, and around it Mo–Mo is 3.39 and 3.41 (×2) Å, against 3.54 Å in the perfect sheet. The two sites are 3.58 Å apart, one above the other."}, {"method": "r²SCAN+rVV10, roughly, in the small cell", "above_the_lowest_eV": 0.55, "net_spin_μB": 3, "structure": "One P lies 1.79 Å inwards and 0.42 Å sideways from a site of Te, with 3 Mo at 2.29 (×2) and 2.33 Å. A site of Te is empty, and around it Mo–Mo is 2.89 and 4.36 (×2) Å, against 3.54 Å in the perfect sheet. The two sites are 3.58 Å apart, one above the other. Of the host's atoms, these have drawn together: Mo–Mo from 3.54 to 2.89 Å, Mo–Mo from 3.54 to 3.04 Å, Mo–Mo from 3.54 to 3.06 Å, Mo–Mo from 3.54 to 3.10 Å and Mo–Mo from 3.54 to 3.12 Å."}], "run_times": ["r²SCAN+rVV10 single point in our DFT code (36 atoms): 14 s on 4 vCPUs (AMD EPYC).", "r²SCAN+rVV10 rough relaxations of the search, up to eight in turn, in our DFT code, 23 runs (35 atoms): 81 to 2,133 s each on 4 vCPUs (AMD EPYC, AMD EPYC 9755).", "relaxations with a learned potential, and not DFT (35 atoms): 12 s on one shared H100.", "r²SCAN+rVV10 single point in our DFT code, 6 runs (107 to 108 atoms): 43 to 282 s each on 16 vCPUs (AMD EPYC, AMD EPYC 9755).", "r²SCAN+rVV10 relaxation in our DFT code, 13 runs (107 atoms): 201 to 739 s each on 16 vCPUs (AMD EPYC 9755, Intel Xeon 6975P-C, Intel Xeon Platinum 8488C).", "HSE06 single point in our DFT code (108 atoms): 14 s on one H100.", "HSE06 relaxation in our DFT code, 18 runs (107 atoms): 12 to 43 s each on one H100.", "HSE06 search for a lower electronic state in our DFT code, 4 runs (107 atoms): 50 to 65 s each on one H100.", "r²SCAN+rVV10 search for a lower electronic state in our DFT code, 4 runs (107 atoms): 621 to 846 s each on 16 vCPUs (AMD EPYC 9755, Intel Xeon 6975P-C).", "screened hybrid single point in our DFT code (108 atoms): 31 s on one H200.", "screened hybrid single point with a search for a lower electronic state in our DFT code, 4 runs (107 atoms): 49 to 158 s each on one H100.", "rev-vdW-DF2 single point in our DFT code (108 atoms): 26 s on 16 vCPUs (AMD EPYC).", "rev-vdW-DF2 relaxation with a search for a lower electronic state in our DFT code, 4 runs (107 atoms): 145 to 467 s each on 16 vCPUs (AMD EPYC 9755).", "r²SCAN+rVV10 spin–orbit single point in our DFT code (108 atoms): 15 s on one H200.", "r²SCAN+rVV10 spin–orbit single point with a search for a lower electronic state in our DFT code, 4 runs (107 atoms): 23 to 71 s each on one H100."]}